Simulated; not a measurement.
{"formula": "HfCoNiSn", "space_group": "F-43m", "property": "magnetic moments under pressure", "method": {"name": "r²SCAN, from cells of slightly less and more volume with the shape and atoms relaxed, at 0 K", "program": "dft", "known_error": "In our tests of r²SCAN on three strongly magnetic metals, the net moment's fall with pressure was within 12% of the measured one in two of them, but three times too small in YFe₂, and in 29 crystals whose d ln m/d ln V was 1 or more, another meta-GGA found no magnetic order in half, and typically differed by a factor of two in the rest."}, "notes": ["The values leave out spin–orbit coupling.", "The remaining notes are on the crystal's structure and ground state.", "r²SCAN puts the magnetic metals Cr, Fe and Co too low in energy beside many of their compounds, so one that has been made can seem unstable, most of all where that element is among its competing phases.", "r²SCAN can give a metal moments that are too large, or that the real one lacks, and can choose the wrong order."], "caution": "The crystal's structure or ground state is in some doubt; see the notes after the results.", "structure": {"cell": {"a": 6.244}, "sites": [["Hf", "4a", 0, 0, 0], ["Co", "4c", 0.25, 0.25, 0.25], ["Ni", "4d", 0.75, 0.75, 0.75], ["Sn", "4b", 0.5, 0.5, 0.5]], "relaxed_in": "r²SCAN", "starting_structure": "a calculated one from the Open Quantum Materials Database"}, "values": {"log_moment_slope_with_log_volume": 1.14, "hydrostatic_bulk_modulus_GPa": 159}, "ground_state": {"method": "r²SCAN", "program": "dft", "energy_above_hull_meV_per_atom": 131, "magnetic_order": "antiferromagnetic"}, "notes_on_the_results": {"notes": ["With 2% less and more volume (steps of 0.02 in ln V), and the shape and atoms relaxed, in the same magnetic order, the pressure changes by +3.33 and −3.04 GPa, which is a bulk modulus of 159 GPa.", "The integral of the spin density's size, which is 0.47 μB per atom, changes by −2.32% when squeezed and by +2.22% when stretched, so d ln m/d ln V is 1.14.", "The remaining notes are on the crystal's structure and ground state.", "In its magnetic order, a distortion strains the crystal by up to 0.3% and shifts atoms by up to 0.02 Å, which is averaged out in the structure that is given."]}, "run_times": {"this_property": ["r²SCAN relaxation in a fixed cell, 5 runs (8 atoms, 864 k-points, spin-polarised): from 10 s (2 steps) to 89 s (3 steps) on 16 vCPUs, summing to 3.3 min."]}}